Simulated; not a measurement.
{"formula": "Ti6Co5Ga", "space_group": "Immm", "property": "relaxed structure and formation energy", "method": {"name": "r²SCAN", "program": "dft", "known_error": "On magnetic metals in our tests, it missed measured formation enthalpies by 0.08 eV per atom and volumes by 2% on average. Its competing phases and elements may have used any of our builds. Put on one zero, their energies agreed within 0.13 meV per atom in nine of ten, but about one magnetic run in fifty ended in another state."}, "notes": ["A learned potential took the relaxation's first steps, and DFT finished it. No distortion of lower symmetry was looked for, except any that an order of spins or orbitals brings, so the crystal may be unstable against one.", "The hull is built from a list of measured and predicted phases of these elements, in the same method. Most of those were relaxed by a learned potential and then loosely by DFT, which in a few left the potential's cell as it was.", "In our tests the cohesive energies of 22 transition metals missed by 0.4 eV per atom on average, and a compound carries its elements' errors in proportion.", "The states at the Fermi level are averaged over about 0.1 eV.", "A label such as Ti1 counts that element's sites, in the structure's order.", "The formation energy is relative to ω-Ti (lower in r²SCAN than its usual form), ferromagnetic fcc Co (lower in r²SCAN than its usual form) and α-Ga.", "Our list of phases has no other structure of this formula, so none was compared.", "r²SCAN puts the magnetic metals Cr, Fe and Co too low in energy beside many of their compounds, so one that has been made can seem unstable, most of all where that element is among its competing phases. In our tests, the formation energies of CoSb, Co₂P, Zr₂Co, HfCo₂, FeGe, FeSi and Cr₃Si lay about 0.1 to 0.2 eV per atom above measured ones, but those of Pt's alloys with Cr or Fe (CrPt₃, FePt, FePt₃ and Fe₃Pt) lay about as far below.", "r²SCAN can give a metal moments that are too large, or that the real one lacks, and can choose the wrong order."], "structure": {"cell": {"a": 4.261, "b": 6.057, "c": 12.786}, "sites": [["Ti", "4g", 0, 0.24, 0], ["Ti", "8l", 0, 0.2543, 0.3299], ["Co", "2b", 0, 0.5, 0.5], ["Co", "4i", 0, 0, 0.1671], ["Co", "4j", 0.5, 0, 0.3363], ["Ga", "2c", 0.5, 0.5, 0]], "relaxed_in": "r²SCAN", "before_relaxation": {"source": "a calculated one from the Alexandria database", "space_group": "Immm", "cell": {"a": 4.216, "b": 6.144, "c": 12.643}, "sites": [["Ti", "4g", 0, 0.2375, 0], ["Ti", "8l", 0, 0.2554, 0.3292], ["Co", "2b", 0, 0.5, 0.5], ["Co", "4i", 0, 0, 0.1696], ["Co", "4j", 0.5, 0, 0.3384], ["Ga", "2c", 0.5, 0.5, 0]]}}, "values": {"formation_energy_eV_per_atom": -0.402, "energy_above_hull_meV_per_atom": 32, "cohesive_energy_eV_per_atom": 4.95, "band_gap_eV": 0.0, "states_at_fermi_level_per_eV_per_atom": 0.71, "unenhanced_sommerfeld_coefficient_mJ_per_K2_per_mol_of_atoms": 1.68, "density_g_per_cm3": 6.56, "volume_Å3_per_atom": 13.75, "magnetic_order": "ferromagnetic", "kind_of_order_is_decided_in_this_method": true, "net_moment_μB_per_formula_unit": 5.38, "dimensions_of_bonding": 3, "is_polar": false, "nearest_neighbours_Å": {"Ti–Co": 2.58, "Ti–Ga": 2.65}, "neighbours": {"Ti1": "6 Co (4 at 2.58 and 2 at 2.62 Å), 2 Ga at 2.65 Å and 6 Ti (1 at 2.91, 4 at 3.05 and 1 at 3.15 Å)", "Ti2": "7 Co at 2.59 to 2.64 Å, 1 Ga at 2.67 Å and 6 Ti at 2.95 to 3.08 Å", "Co1": "8 Ti (4 at 2.58 and 4 at 2.64 Å), 4 Co at 3.02 Å and 2 Ga at 3.03 Å", "Co2": "8 Ti (2 at 2.58, 2 at 2.59 and 4 at 2.60 Å) and 6 Co (2 at 3.02, 2 at 3.03 and 2 at 3.04 Å)", "Co3": "8 Ti (2 at 2.59, 2 at 2.62 and 4 at 2.63 Å), 2 Ga at 2.99 Å and 4 Co (2 at 3.03 and 2 at 3.04 Å)", "Ga": "8 Ti (4 at 2.65 and 4 at 2.67 Å) and 6 Co (4 at 2.99 and 2 at 3.03 Å)"}, "lowest_mixture_of_other_formulas": [{"formula": "TiCo", "space_group": "Pm-3m", "share_of_atoms": 0.667, "formation_energy_eV_per_atom": -0.408, "structure_is_from": "the Materials Project"}, {"formula": "Ti5Ga3", "space_group": "I4/mcm", "share_of_atoms": 0.167, "formation_energy_eV_per_atom": -0.507, "structure_is_from": "the Materials Project"}, {"formula": "Ti3Co4Ga", "space_group": "R-3m", "share_of_atoms": 0.167, "formation_energy_eV_per_atom": -0.463, "structure_is_from": "Alexandria"}], "energy_above_that_mixture_meV_per_atom": 32}, "run_times": {"relaxation_and_ground_state": ["The learned potential PET-OMat, first guess at the structure, which DFT may not use (12 atoms): 11 s on 4 vCPUs (AMD EPYC).", "r²SCAN single point, 8 runs (12 atoms): from 12 s (243 k-points, light settings) to 63 s (243 k-points, spin-polarised, light settings) on 4 vCPUs, summing to 3.5 min.", "r²SCAN single point, 25 runs (spin-polarised): from 10 s (12 atoms, 432 k-points, light settings) to 1.9 min (24 atoms, 216 k-points, light settings) on 16 vCPUs, summing to 16 min.", "r²SCAN relaxation, 4 runs (spin-polarised): from 18 s (12 atoms, 243 k-points, 6 steps) to 88 s (24 atoms, 5×5×5 k-mesh, 5 steps) on 16 vCPUs, summing to 3.6 min.", "r²SCAN single point with band energies (12 atoms, 576 k-points, bands at 210 k-points, spin-polarised): 37 s on 16 vCPUs (Intel Xeon).", "Together these used 5.7 vCPU-hours."]}}